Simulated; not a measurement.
{"fragment": "CH3C(O)CHCHC(CC)CC", "formula": "C9H5O", "face": "Ru(10-11)", "about": "Part of a network of reactions for the thermal atomic layer deposition of Ru on itself. The slab was cut from the crystal at rev-vdW-DF2's lattice (a = 2.711, c = 4.276 Å), and is 6.5 Å thick, with its lowest 50% of atoms held. In rev-vdW-DF2 its surface energy is 10% above that of the lowest face that was tried, (0001). In rev-vdW-DF2's tests of this slab with Cl, CO and an adatom, a finer k-mesh than the energies' moved an energy of adsorption by up to 0.02 eV (1.0%), a wider cell (where the site was the same) by 0.008 eV (0.4%), and more held layers by 0.09 eV (4.8%), where the percentages are of those energies' mean size.", "method": "Plane-wave PAW DFT. rev-vdW-DF2 made the structures and vibrations, from starts that learned potentials proposed, and r²SCAN+rVV10, optB88-vdW and RPBE are single points on those structures. optB88-vdW is close kin to rev-vdW-DF2, so their agreement shows little, and RPBE has no dispersion, so it binds large fragments too weakly. A star marks what is adsorbed. Each fragment is alone in its cell on a clean face, where a film that grows is crowded and rough. Energies are electronic, with no zero-point energy unless they say so. The slab is Ru96, with its lowest 48 atoms held, in a cell of 1.59 nm² by 22.5 Å, with a dipole correction. Its k-mesh is 2×2 shifted for structures and 2×2 shifted for energies, which are extrapolated from a Gaussian smearing of 0.2 eV. Each energy had a search for lower electronic states. rev-vdW-DF2's also tested for a magnet, and the other methods have spin only where it found one. Free molecules and solids were relaxed in rev-vdW-DF2 too, in cells and meshes of their own, and each method has one cutoff for them and the slab. Atoms count as bonded within 1.22 times the sum of their covalent radii plus 0.1 Å, and hollows of different stacking aren't told apart. Wavenumbers are with the slab held still, so by the reduced mass the stretch of a bond to one of its atoms is too low, by up to about half where that atom is much the lighter.", "search": "The learned potential PET-MAD relaxed 112 starts, which were made by docking it at random sites. It then tried 96 changes to the lowest. Another learned potential relaxed 144 more starts. DFT relaxed 4 of the proposed structures.", "known_errors": ["Against 9 binding energies of H, O and small molecules on Ru, Rh and Ir, derived from measurements, the mean absolute error was 0.33 eV (29% of the mean size) in rev-vdW-DF2, 0.49 (43%) in r²SCAN+rVV10, 0.33 (29%) in optB88-vdW and 0.29 (25%) in RPBE. In rev-vdW-DF2, all of them were too strong. RPBE's error is mostly that of NH₃ and two alkanes, which it binds too weakly or not at all. In rev-vdW-DF2, 7 differences between them of over 0.2 eV (0.61 on average) were 25% off, and 100% had the right sign. So rev-vdW-DF2 missed our pass mark (0.2 eV and 25%, with differences under 50% off and 85% right in sign). Trends between faces are barely tested. No measured case had a halogen, a precursor or a large ligand, or was on Mo or a compound.", "A random 75 early fragments were searched again, about three times as hard and from another seed. In rev-vdW-DF2 that found a state over 0.1 eV lower (3% of a mean formation energy) in 6 of them, by at most 0.8 eV. The larger ones among them had had about 50 to 65 starts on PET-MAD, where later ones have 112."], "first_starts_that_became_something_else_on_PET-MAD": {"cyclo[C(C)CCH(CC)CH(C(CH3)(O))]*": 1, "cyclo[C(C)C(CC)CHCH(C(CH3)(O))]*": 1, "cyclo[C(C)C(CC)CHCHC(CH3)O]*": 1, "cyclo[C(CC)CCCH(C(CH3)(O))CH]*": 1}, "formation_energy_eV": {"reaction": "9 CH4(g) + H2O(g) → CH3C(O)CHCHC(CC)CC* + 16.5 H2(g)", "rev-vdW-DF2": 8.8, "r²SCAN+rVV10": 9.77, "optB88-vdW": 9.14, "RPBE": 12.43, "range": "3.63 eV, 36% of their mean size (0.97 eV without RPBE)", "signs": "agree"}, "in_rev-vdW-DF2": {"bonded": "C to 4 Ru (×2); C to 2 Ru (×2); C to 1 Ru (×4); O to 2 Ru", "bonds_to_the_slab_Å": {"C1–Ru(s)": [2.16, 2.2, 2.23, 2.24], "C2–Ru(s)": [2.06, 2.38], "C3–Ru(s)": [2.11], "C4–Ru(s)": [2.08, 2.13], "C5–Ru(s)": [2.12, 2.2, 2.22, 2.23], "C6–Ru(s)": [2.41], "C8–Ru(s)": [2.19], "C10–Ru(s)": [2.23], "O15–Ru(s)": [2.13, 2.27]}, "own_bonds_Å": {"C1–C2": 1.38, "C2–C3": 1.47, "C3–C4": 1.5, "C4–C5": 1.41, "C3–C6": 1.46, "C6–C8": 1.45, "C8–C10": 1.45, "C10–C11": 1.51, "C10–O15": 1.38}, "bader_charge_e": -2.01, "bader_charges_e": {"C1": -0.43, "C2": -0.32, "C3": -0.0, "C4": -0.27, "C5": -0.49, "C6": -0.08, "C8": -0.13, "C10": 0.44, "C11": 0.03, "O15": -0.99}, "work_function_eV": {"clean": 5.2, "with_it": 4.8}, "d_band_centre_of_the_bonded_atoms_when_clean_eV": -1.38, "largest_move_of_a_slab_atom_Å": 0.13, "wavenumbers_cm-1": "99 142 175 185 198 246 293 297 321 329 337 396 408 436 449 463 498 514 518 571 581 626 734 776 807 832 942 979 993 1098 1142 1154 1229 1245 1281 1353 1392 1406 1411 1425 2923 2969 2992 3024 3086", "poses_and_their_eV_above_it_on_the_structures_mesh": [["C to 4 Ru (×2); C to 2 Ru (×2); C to 1 Ru (×4); O to 2 Ru", 0.0], ["C to 4 Ru; C to 2 Ru; C to 1 Ru (×3); C to 3 Ru (×2); O to 2 Ru", 0.17], ["C to 3 Ru; C to 2 Ru (×2); C to 1 Ru (×4); C to 4 Ru; O to 2 Ru", 0.32], ["C to 4 Ru (×2); C to 2 Ru (×2); C to 1 Ru (×4); O to 1 Ru", 0.47]], "structure_Å": "C1 0.00 0.00 1.00; C2 1.18 -0.58 1.42; C3 2.18 -1.52 1.95; C4 3.60 -1.22 1.59; C5 4.59 -2.01 0.98; C6 1.83 -2.92 2.16; H7 2.62 -3.58 2.54; C8 0.47 -3.40 2.04; H9 -0.34 -2.67 2.05; C10 0.07 -4.79 2.04; C11 0.69 -5.82 2.95; H12 0.47 -6.84 2.60; H13 1.78 -5.71 2.99; H14 0.28 -5.70 3.97; O15 -1.25 -5.02 1.69; Ru(s) 1.76 0.34 -0.32; Ru(s) 0.00 -1.72 -0.30; Ru(s) -0.28 2.02 0.06; Ru(s) -2.00 -0.07 0.09; Ru(s) 2.60 -2.20 -0.01; Ru(s) 4.36 0.01 0.09; Ru(s) 4.66 -3.86 -0.21; Ru(s) 6.35 -1.79 -0.19; Ru(s) 0.90 -4.22 0.06; Ru(s) -1.74 -3.89 -0.22; Ru(s) -0.89 -6.33 0.04"}, "run_times": ["a search for a fragment's poses with the learned potential PET-MAD (111 atoms): 1,074 s on 16 vCPUs (AMD EPYC).", "relaxations with a learned potential, and not DFT (111 atoms): 31 s on one shared H100.", "rev-vdW-DF2 relaxation of a slab, 5 runs (96 to 111 atoms): 107 to 240 s each on 16 vCPUs (AMD EPYC, Intel Xeon).", "rev-vdW-DF2 single point on a slab, with a search for lower electronic states, 3 runs (96 to 111 atoms): 80 to 923 s each on 16 vCPUs (AMD EPYC, Intel Xeon).", "r²SCAN+rVV10 single point on a slab, with a search for lower electronic states, 2 runs (96 to 111 atoms): 357 to 378 s each on 16 vCPUs (Intel Xeon).", "optB88-vdW single point on a slab, with a search for lower electronic states, 2 runs (96 to 111 atoms): 49 to 89 s each on 16 vCPUs (AMD EPYC, Intel Xeon).", "RPBE single point on a slab, with a search for lower electronic states, 2 runs (96 to 111 atoms): 49 to 156 s each on 16 vCPUs (AMD EPYC, Intel Xeon).", "rev-vdW-DF2 force constants of an adsorbate by finite differences in the DFT code, 3 runs (111 atoms): 1,634 to 3,238 s each on 16 vCPUs (Intel Xeon)."]}